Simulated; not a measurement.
{"material": "amorphous Si₇₇Mg₂₃ oxynitride with 43% N", "family": "silicate glasses and oxynitrides", "design": {"base": "Si", "second": "Mg", "second_percent": 23, "third": null, "third_percent": 0, "fourth": null, "fourth_percent": 0, "nitrogen": 43}, "nominal_atomic_percent": {"Mg": 9.36, "N": 25.5, "O": 33.8, "Si": 31.34}, "method": "One cell of this glass, which learned potentials quenched from the melt and DFT then relaxed. One cell's values scatter about the glass's. Springs kept the hot anions from pairing. So fast a quench leaves more disorder than a real glass has, and the composition may really crystallise or unmix. VASP then calculated the cells in r²SCAN+rVV10 at one k-point, without spin. A cell counts as relaxed if no force is over 0.15 eV/Å. A learned potential proposes how the ions follow a strain or a field, and directions in which it slides are pinned. That can leave one cell's modulus a fifth too high. The moduli are Voigt's averages, an upper bound. Neighbours are counted within 1.32 times the cation's usual distance to its three nearest anions, and their means are over the cations. The mean bond length averages each kind of bond's median. The formation energy is from the elements' crystals and molecules, whose runs had their own cutoff and k-meshes, with no correction. The electrons' responses are plain r²SCAN's. The spectrum is of independent electrons on a finer mesh, with the empty bands raised by HSE06's shift. Tauc's line is fitted where α is 30,000 to 200,000 per cm, and no gap is given where it ends well below the cells' lowest transitions. The index is at 633 nm, from ε∞ in a finite field, with that spectrum's dispersion.", "check_against_measurements": {"summary": "Against measurements on dense films and bulk glasses of oxides and oxynitrides, this method's mean error, and its root-mean-square error in a change, were: density 1% low and 5% (45 cases); Young's modulus 18% low and 21% (29 cases); index 1% high and 3% (34 cases); dielectric constant κ 3% low and 37% (76 cases); Tauc gap 13% low and 23% (31 cases, and 1 with no value). Over amorphous materials of all sorts, they were 1% high and 2% for 50 bond lengths, and 1% high and 13% for 53 coordination numbers. No formation energy or thermal conductivity was compared.", "properties": {"density": {"bar": "met", "least_change_taken_as_resolved": "12%"}, "Young's modulus": {"bar": "missed, with an error in a change of 21% (23% among films), against a bar of 11% and 64% for predicting no change", "least_change_taken_as_resolved": "26%"}, "refractive index": {"bar": "missed, with an error in a change of 4.1% among films, against a bar of 3.5% and 19% for predicting no change", "least_change_taken_as_resolved": "7%"}, "dielectric constant κ": {"bar": "missed, with an error in a change of 37% (45% among films), against a bar of 15% and 90% for predicting no change", "least_change_taken_as_resolved": "57%"}, "Tauc gap": {"bar": "missed, with an error in a change of 23%, against a bar of 9% and 39% for predicting no change", "least_change_taken_as_resolved": "26%"}, "mean bond length": {"bar": "missed, with an error in a change of 2.7% among films, against a bar of 2% and 22% for predicting no change", "least_change_taken_as_resolved": "4%"}, "mean coordination number": {"bar": "missed, with an error in a change of 13% (15% among films), against a bar of 10% and 69% for predicting no change", "least_change_taken_as_resolved": "17%"}}}, "atoms_in_the_cell": {"Mg": 9, "N": 26, "O": 34, "Si": 32}, "density_g_per_cm3": 2.914, "youngs_modulus_gpa": 153.11, "mean_coordination": 4.268, "mean_bond_length_angstrom": 1.801, "formation_energy_ev_per_atom": -2.098, "static_dielectric_constant": 7.995, "refractive_index": 1.786, "tauc_gap_ev": 5.374, "bulk_modulus_gpa": 96.758, "shear_modulus_gpa": 61.924, "electronic_dielectric_constant": 3.125, "hse06_gap_between_levels_at_gamma_ev": 4.359, "failures": [], "structure_from_the_learned_potential": {"cubic_cell_side_angstrom": 10.504, "positions_angstrom": {"Mg": [[6.014, 9.451, 2.594], [1.018, 3.976, 5.137], [1.998, 8.024, 10.217], [4.576, 6.735, 1.15], [0.411, 10.407, 0.985], [7.034, 2.839, 8.216], [2.243, 4.905, 0.135], [9.869, 6.338, 4.855], [3.204, 3.436, 7.789]], "N": [[3.786, 2.973, 0.273], [8.474, 6.627, 1.303], [7.277, 5.089, 3.331], [7.106, 1.135, 6.519], [1.786, 5.814, 4.731], [2.42, 7.827, 3.472], [7.386, 2.714, 3.93], [5.982, 5.113, 0.328], [0.842, 0.358, 6.871], [7.327, 10.289, 3.863], [6.85, 10.191, 8.829], [5.031, 3.47, 2.354], [9.819, 6.069, 6.954], [2.889, 1.894, 3.08], [4.47, 0.333, 9.77], [9.06, 9.435, 7.284], [9.387, 3.958, 1.952], [0.176, 5.386, 10.422], [5.175, 4.307, 5.139], [4.548, 8.072, 8.124], [8.723, 8.748, 10.104], [5.231, 1.345, 4.858], [10.45, 1.444, 2.136], [8.438, 7.591, 4.026], [6.494, 2.353, 10.235], [0.901, 8.119, 6.006]], "O": [[6.415, 9.079, 6.364], [2.805, 0.382, 5.159], [1.639, 4.129, 8.774], [0.361, 7.963, 8.675], [2.144, 0.655, 0.532], [0.118, 10.426, 9.373], [8.044, 6.1, 9.097], [6.09, 6.663, 6.278], [3.281, 6.459, 9.886], [4.431, 0.059, 7.143], [0.475, 8.357, 0.817], [6.057, 7.474, 2.504], [2.189, 6.545, 7.564], [2.992, 5.648, 1.953], [3.841, 7.889, 5.643], [9.671, 4.339, 4.595], [4.453, 5.265, 7.679], [0.715, 1.765, 4.571], [1.657, 3.562, 1.668], [2.388, 1.606, 8.714], [9.285, 3.882, 8.396], [3.355, 8.52, 1.115], [9.102, 9.297, 2.145], [0.349, 6.187, 2.516], [7.187, 4.585, 7.187], [4.176, 10.011, 3.105], [9.846, 9.897, 4.689], [2.458, 9.526, 8.707], [5.054, 2.573, 7.552], [6.544, 10.112, 0.744], [1.577, 10.111, 2.813], [10.502, 2.684, 10.268], [6.344, 7.64, 10.329], [2.168, 2.821, 6.275]], "Si": [[1.93, 6.24, 3.051], [2.857, 9.117, 2.523], [3.654, 6.58, 8.318], [6.085, 0.758, 10.051], [1.252, 1.202, 3.103], [0.091, 2.878, 1.381], [7.427, 6.726, 2.992], [9.878, 5.478, 1.37], [6.021, 3.925, 3.767], [3.215, 1.431, 10.194], [9.723, 9.125, 8.83], [8.556, 3.909, 3.493], [5.229, 7.993, 6.514], [2.327, 7.44, 5.13], [3.876, 0.87, 4.028], [1.43, 0.313, 8.46], [8.612, 5.28, 7.808], [5.314, 1.326, 6.569], [5.698, 5.098, 6.446], [7.182, 6.182, 10.466], [3.327, 3.126, 1.999], [4.099, 9.719, 8.491], [0.627, 7.023, 7.337], [0.139, 4.049, 9.37], [1.694, 1.37, 5.813], [7.419, 10.069, 7.188], [7.091, 9.056, 10.084], [10.428, 9.555, 6.139], [6.976, 1.221, 4.622], [8.639, 9.257, 3.759], [5.541, 3.5, 0.625], [9.408, 8.149, 1.046]]}}, "structure_relaxed_by_dft": {"cubic_cell_side_angstrom": 10.489, "positions_angstrom": {"Mg": [[6.004, 9.442, 2.591], [1.01, 3.964, 5.148], [1.994, 8.014, 10.192], [4.571, 6.732, 1.142], [0.402, 10.389, 0.992], [7.037, 2.837, 8.206], [2.24, 4.889, 0.129], [9.882, 6.332, 4.835], [3.21, 3.429, 7.779]], "N": [[3.775, 2.977, 0.272], [8.455, 6.614, 1.3], [7.259, 5.085, 3.337], [7.105, 1.142, 6.509], [1.772, 5.807, 4.726], [2.428, 7.808, 3.462], [7.371, 2.715, 3.925], [5.954, 5.119, 0.319], [0.84, 0.357, 6.869], [7.322, 10.272, 3.862], [6.85, 10.188, 8.822], [5.025, 3.46, 2.352], [9.802, 6.058, 6.936], [2.879, 1.898, 3.085], [4.47, 0.34, 9.767], [9.052, 9.419, 7.273], [9.357, 3.955, 1.937], [0.167, 5.375, 10.395], [5.146, 4.285, 5.129], [4.552, 8.061, 8.111], [8.708, 8.725, 10.09], [5.226, 1.334, 4.854], [10.418, 1.438, 2.146], [8.445, 7.578, 4.019], [6.5, 2.364, 10.229], [0.9, 8.106, 5.997]], "O": [[6.422, 9.067, 6.359], [2.801, 0.37, 5.157], [1.637, 4.122, 8.751], [0.367, 7.944, 8.664], [2.129, 0.664, 0.535], [0.116, 10.41, 9.369], [8.015, 6.089, 9.074], [6.072, 6.651, 6.255], [3.27, 6.446, 9.871], [4.431, 0.064, 7.14], [0.48, 8.346, 0.818], [6.052, 7.473, 2.504], [2.197, 6.53, 7.54], [2.991, 5.623, 1.941], [3.84, 7.902, 5.627], [9.662, 4.334, 4.581], [4.453, 5.252, 7.671], [0.712, 1.771, 4.576], [1.641, 3.556, 1.669], [2.391, 1.604, 8.699], [9.26, 3.865, 8.377], [3.348, 8.5, 1.102], [9.086, 9.289, 2.138], [0.349, 6.175, 2.506], [7.17, 4.576, 7.167], [4.172, 10.002, 3.088], [9.846, 9.89, 4.676], [2.46, 9.51, 8.71], [5.055, 2.575, 7.555], [6.541, 10.105, 0.756], [1.576, 10.095, 2.808], [10.479, 2.672, 10.247], [6.327, 7.635, 10.318], [2.176, 2.817, 6.271]], "Si": [[1.934, 6.22, 3.047], [2.854, 9.1, 2.512], [3.655, 6.57, 8.306], [6.086, 0.768, 10.046], [1.239, 1.202, 3.104], [0.076, 2.865, 1.38], [7.418, 6.719, 2.999], [9.863, 5.468, 1.359], [6.004, 3.919, 3.761], [3.208, 1.432, 10.183], [9.709, 9.106, 8.822], [8.539, 3.904, 3.484], [5.226, 7.991, 6.502], [2.324, 7.435, 5.122], [3.867, 0.868, 4.025], [1.43, 0.311, 8.456], [8.596, 5.271, 7.785], [5.311, 1.332, 6.563], [5.683, 5.086, 6.43], [7.164, 6.177, 10.45], [3.317, 3.125, 2.001], [4.105, 9.708, 8.49], [0.631, 7.003, 7.323], [0.136, 4.037, 9.348], [1.695, 1.365, 5.814], [7.419, 10.066, 7.182], [7.08, 9.049, 10.073], [10.417, 9.541, 6.13], [6.972, 1.219, 4.62], [8.636, 9.247, 3.754], [5.532, 3.503, 0.626], [9.395, 8.133, 1.046]]}}, "run_times": ["melt and quench on the learned potential PET-MAD-S 1.6 (with VASP's single points, to correct its pressure), 6 runs (101 to 103 atoms): 4,157 to 6,533 s each on 4 vCPUs (AMD EPYC, Intel Xeon).", "r²SCAN+rVV10 relaxation in VASP, 6 runs (101 to 103 atoms): 209 to 310 s each on 16 vCPUs (AMD EPYC, Intel Xeon).", "r²SCAN response to a field in VASP, 4 runs (101 to 103 atoms): 407 to 1,115 s each on 16 vCPUs (AMD EPYC, Intel Xeon).", "r²SCAN+rVV10 force constants in VASP, 4 runs (101 to 103 atoms): 454 to 804 s each on 16 vCPUs (AMD EPYC, Intel Xeon).", "r²SCAN+rVV10 elastic constants in VASP, 6 runs (101 to 103 atoms): 683 to 1,232 s each on 16 vCPUs (AMD EPYC, Intel Xeon).", "HSE06 levels in VASP, 4 runs (101 to 103 atoms): 119 to 197 s each on 16 vCPUs (AMD EPYC).", "r²SCAN optical spectrum in VASP, 4 runs (101 to 103 atoms): 528 to 727 s each on 16 vCPUs (AMD EPYC)."]}